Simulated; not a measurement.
{"compound": "MoOF4", "formula": "F4MoO", "g_per_mol": 187.9, "ligands_with_charges_guessed_from_their_bond_lengths": {"O": "[O-2]", "F": "[F-]"}, "crystal": "The start is a measured structure (Edwards and Steventon, 1968, Journal of the Chemical Society A: Inorganic, Physical, Theoretical (1966-1971) 1968 2503; COD 1528460). As it's used here, it's in P2_1/c and is made of endless chains, with 8 F4MoO in a primitive cell.", "method": "Plane-wave PAW DFT in VASP 6.6.1, at 520 eV, without spin–orbit coupling. rev-vdW-DF2 relaxed the crystal, with its cell and in its starting symmetry unless a mode at Γ proved clearly unstable, and the free molecule. r²SCAN-D4, r²SCAN+rVV10 and, in all but the dearest crystals, PBE0-D4 are single points on those structures. The compound is taken to stay this crystal and to evaporate whole: melting, other crystal forms, the loss of a ligand and decomposition weren't calculated, so a value doesn't show that it can be sublimed. Each molecule is in a cube that keeps it over 9 Å from its images, with a dipole correction. The crystal's k-mesh is 3×2×1 for its energies, in a primitive cell of 5.5×7.9×17.0 Å. PBE0's exact exchange is cut off at 7 Å in both phases. No other size of molecule was tried in the vapour. Every method shares rev-vdW-DF2's harmonic vibrations. The crystal has no thermal expansion or disorder, which overstates the entropy of sublimation and the pressure. The gas is ideal, with one conformer and any mirror image. Above its melting point the real pressure is the liquid's, which is lower. The vibrations come from finite differences, of 0.015 Å in the gas and 0.015 Å in the crystal, in a cell of 192 atoms at one k-point, with Phonopy and no dipole–dipole correction. Imaginary modes count as real, and none as under 8 cm⁻¹.", "known_errors": ["In a check against measurements, rev-vdW-DF2 met our marks for enthalpies and temperatures, but missed our mark for changes between like compounds. They're mostly halides, carbonyls, cyclopentadienyls and β-diketonates, with no amide or alkoxide. Some vibrations, single points and gases' shapes were redone after its first scores.", "On 69 measured crystals the enthalpy's mean error was 13% in rev-vdW-DF2, 13% in r²SCAN-D4, 19% in r²SCAN+rVV10 and 11% in PBE0-D4, with biases of +8%, +3%, +17% and +3%. Part of that is the measurements', as two of one compound differ by 13% on average, in the 39 that have several. In rev-vdW-DF2 the change between 92 like pairs was off by 14 kJ/mol (81% of its mean size), with the right sign in 40 of the 53 changes of 10 kJ/mol or more.", "On 29, the kelvins at which a measured pressure is reached were off by 8%, 12%, 8% and 12%, in that order of methods, and the pressures by a mean 1.0, 1.6, 1.0 and 1.7 powers of ten. For the 16 metal-organics, hypothetical packings included, log10 of the calculated pressure over the measured one averaged +1.2, +1.9, +0.1 and +2.4, and 9 M(acac)3's entropies of sublimation were 12 to 20% too high, which r²SCAN+rVV10's high enthalpies offset.", "Hypothetical packings were off by 24% in 25 enthalpies and 15% in 6 temperatures, in rev-vdW-DF2. The worst temperature, ZrBr4's, was off by -44%.", "A second DFT program, our DFT code, repeated 44 early crystals' static energies on the same structures. It differed by a mean 1.5% in r²SCAN+rVV10, but was always lower in rev-vdW-DF2: by 4 to 7% for compounds with carbon, and by up to 18% for halides.", "In small crystals, 680 eV (six tested) or finer grids (five) moved the static energies by 0.6% at most. Another 3 Å on the least vacuum and the mesh's least repeat (eleven) moved them by up to 0.3%, or 2% in SbI3. A larger cell for the vibrations moved six crystals' entropies by up to 1.6%, and their lowest optical modes by up to 7%, but in 39 whose first cell had forces of over 0.04 eV/Å it moved the entropy by up to 6%, and in 17 of those a low mode by 10 to 58%. ", "For a random 30 early molecules of over 35 atoms, a longer search of the gas's shapes, from another seed, gained at most 0.6 kJ/mol (0.3% of the static energy). "], "spin": {"net_unpaired_electrons": "0", "about": "No other spin of the crystal's own molecule was calculated."}, "sublimation": [{"change": "MoOF4, crystal → MoOF4, gas", "static_energy_kJ_per_mol": {"rev-vdW-DF2": 60.0, "r²SCAN-D4": 72.9, "r²SCAN+rVV10": 82.5, "PBE0-D4": 65.4, "range": "22.5 kJ/mol, 32% of their mean size"}, "enthalpy_at_298_K_kJ_per_mol": {"rev-vdW-DF2": 55.2, "r²SCAN-D4": 68.1, "r²SCAN+rVV10": 77.7, "PBE0-D4": 60.7, "range": "22.5 kJ/mol, 34% of their mean size"}, "entropy_at_298_K_and_1_bar_J_per_mol_K": 178, "zero_point_change_kJ_per_mol": -2.8}, {"change": "2 MoOF4, crystal → Mo2F8O2 (the dimer), gas", "static_energy_kJ_per_mol": {"rev-vdW-DF2": 74.0, "r²SCAN-D4": 85.5, "r²SCAN+rVV10": 98.2, "PBE0-D4": 84.6, "range": "24.2 kJ/mol, 28% of their mean size"}, "enthalpy_at_298_K_kJ_per_mol": {"rev-vdW-DF2": 69.1, "r²SCAN-D4": 80.7, "r²SCAN+rVV10": 93.3, "PBE0-D4": 79.7, "range": "24.2 kJ/mol, 30% of their mean size"}, "entropy_at_298_K_and_1_bar_J_per_mol_K": 194, "zero_point_change_kJ_per_mol": -2.1}], "vapour_pressure_over_the_crystal": {"°C": [-75, -25, 25], "log10_Pa": {"rev-vdW-DF2": [-0.4, 2.6, 4.6], "r²SCAN-D4": [-3.8, -0.1, 2.4], "r²SCAN+rVV10": [-6.3, -2.1, 0.7], "PBE0-D4": [-1.8, 1.5, 3.7], "range": [5.9, 4.7, 3.9]}, "K_at_which_it_is_133_Pa_(1_Torr)": {"rev-vdW-DF2": 238, "r²SCAN-D4": 292, "r²SCAN+rVV10": 334, "PBE0-D4": 261, "range": "96 K, 34% of their mean size"}, "share_of_the_molecules_there": {"MoOF4": {"rev-vdW-DF2": 0.99, "r²SCAN-D4": 0.96, "r²SCAN+rVV10": 0.97, "PBE0-D4": 1.0}, "Mo2F8O2 (the dimer)": {"rev-vdW-DF2": 0.0067, "r²SCAN-D4": 0.041, "r²SCAN+rVV10": 0.027, "PBE0-D4": 0.0011}}}, "parts_of_the_first_static_energy_kJ_per_mol": {"the_D4_term_of_r²SCAN-D4": 20.5, "the_D4_term_of_PBE0-D4": 41.5}, "in_rev-vdW-DF2": {"crystal": {"density_g_per_cm3": 3.412, "lowest_optical_modes_at_Γ_cm-1": "19 20 29 30 32 34 36 38 38 44 44 46", "space_group": "P2_1/c", "hall_symbol": "-P 2ybc", "cell_Å_and_degrees": [5.476, 17.022, 7.854, 90.0, 91.524, 90.0], "fractional_sites": "Mo 0.7680 0.6097 0.4041; Mo 0.2501 0.6435 0.0126; F 0.0828 0.5832 0.4737; F 0.5003 0.6501 0.2624; F 0.8113 0.7135 0.4692; F 0.7591 0.5262 0.2521; F 0.9980 0.6596 0.1797; F 0.3063 0.7505 0.0390; F 0.5548 0.6293 0.9227; F 0.2441 0.5403 0.0880; O 0.6105 0.5742 0.5654; O 0.0745 0.6405 0.8365"}, "gas": {"MoOF4": {"search": "The learned potential OrbMol-v2 relaxed 32 shaken starts, with its groups turned and its ligands swung about the metal. DFT relaxed the shape that it has in the crystal's start, and the potential's lowest. They ended within 0.3 kJ/mol.", "net_unpaired_electrons": 0, "ligand_atoms_at_bonding_distance": "Mo has 4 F and 1 O", "dipole_D": 0.02, "symmetry_within_0.3_Å": {"symmetry_number": 4}, "lowest_modes_cm-1": "89 230 230 251 288 288 321 598 688 701 701 1036", "structure_Å": "Mo -0.046 -0.028 -0.010; F 0.868 -1.028 1.263; F -0.139 1.467 -1.111; F -0.459 1.131 1.384; F 1.188 -0.692 -1.231; O -1.452 -0.875 -0.304"}, "Mo2F8O2 (the dimer)": {"search": "The learned potential OrbMol-v2 relaxed 40 shaken starts, with its groups turned and its ligands swung about the metal. DFT relaxed the shape that it has in the crystal's start, and the potential's lowest. They ended within 0.3 kJ/mol.", "net_unpaired_electrons": 0, "ligand_atoms_at_bonding_distance": "Mo has 5 F and 1 O (×2)", "dipole_D": 0.0, "symmetry_within_0.3_Å": {"symmetry_number": 2}, "lowest_modes_cm-1": "67 73 80 90 98 139 183 192 197 206 210 251", "structure_Å": "Mo -1.349 -1.080 0.471; Mo 1.349 1.080 -0.471; F -1.460 -2.684 -0.433; F 0.014 -1.777 1.517; F -2.108 -0.219 -0.985; F 1.460 2.684 0.433; F 2.108 0.219 0.985; F 0.584 -0.657 -0.904; F -0.014 1.777 -1.517; F -0.584 0.657 0.904; O -2.635 -1.132 1.529; O 2.635 1.132 -1.529"}}}, "run_times": ["rev-vdW-DF2 relaxation of a crystal and its cell in VASP (48 atoms): 1,620 s on 16 vCPUs (AMD EPYC).", "rev-vdW-DF2 force constants of a crystal by finite differences in VASP, 6 runs (192 atoms): 4,649 to 9,694 s each on 16 vCPUs (AMD EPYC, Intel Xeon).", "phonons and free energies from the force constants, in Phonopy (48 atoms): 2 s on 4 vCPUs (Intel Xeon).", "single points on a crystal, up to r²SCAN+rVV10, in VASP (48 atoms): 510 s on 16 vCPUs (AMD EPYC).", "single points on a crystal, up to PBE0, in VASP (48 atoms): 6,750 s on 16 vCPUs (AMD EPYC).", "a search of a molecule's shapes, with the learned potential OrbMol-v2, 2 runs (6 to 12 atoms): 20 to 37 s each on 8 vCPUs (AMD EPYC).", "rev-vdW-DF2 relaxation of a molecule in VASP, 4 runs (6 to 12 atoms): 386 to 1,769 s each on 16 vCPUs (AMD EPYC, Intel Xeon).", "rev-vdW-DF2 force constants of a molecule by finite differences in VASP, 2 runs (6 to 12 atoms): 570 to 1,021 s each on 16 vCPUs (AMD EPYC, Intel Xeon).", "single points on a molecule, up to r²SCAN+rVV10, in VASP, 2 runs (6 to 12 atoms): 217 to 222 s each on 16 vCPUs (AMD EPYC, Intel Xeon).", "single points on a molecule, up to PBE0, in VASP, 2 runs (6 to 12 atoms): 104 to 220 s each on 16 vCPUs (AMD EPYC)."]}